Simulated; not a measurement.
{"formula": "TiAl3", "space_group": "I4/mmm", "property": "dilute substitutional solute", "of": {"solute": "W"}, "method": {"name": "r²SCAN supercell, relaxed in a fixed cell and corrected for its strain", "program": "dft", "known_error": "In pure non-magnetic metals, plain r²SCAN missed 22 measured heats of solution by 0.13 eV on average and up to 0.5, 32 changes of volume by 0.6 Å³ and up to 3.8, with transition metals' the worst, and 18 bindings with a vacancy by 0.07 eV and up to 0.2, and all three heats at saturation were 0.3 to 0.7 eV too high; no compound was checked."}, "notes": ["One atom of W took the place of one of Ti or Al in a supercell of 80 atoms that repeats every 8.6 Å, and the atoms were relaxed in the fixed cell. Each of seven unlike sites was calculated.", "An element's sites are numbered in the order in which the structure lists them."], "structure": {"cell": {"a": 3.853, "c": 33.607}, "sites": [["Ti", "4e", 0, 0, 0.0583], ["Ti", "4e", 0, 0, 0.3135], ["Al", "4c", 0, 0.5, 0], ["Al", "4d", 0, 0.5, 0.25], ["Al", "4e", 0, 0, 0.1873], ["Al", "4e", 0, 0, 0.4377], ["Al", "8g", 0, 0.5, 0.1236]], "relaxed_in": "r²SCAN", "starting_structure": "a calculated one from the Materials Cloud three-dimensional crystals database, as copied in the data set Massive Atomic Diversity"}, "values": {"replaces": "Ti", "site": ["Ti", "4e", 0, 0, 0.3135], "heat_of_solution_from_its_element_eV": -0.9, "chemical_potential_of_the_replaced_atom_for_that_heat_from_its_element_eV": -1.75, "heat_of_solution_at_saturation_eV": -0.1, "change_of_volume_Å3_per_solute_atom": -4.6}, "ground_state": {"method": "r²SCAN", "program": "dft", "energy_above_hull_meV_per_atom": 0, "magnetic_order": "none"}, "notes_on_the_results": {"notes": ["Its heat of solution on Ti2 is −0.90 eV, counted from bcc W (space group Im-3m), so dissolving it gives off heat. That is for the growth of the host that favours the solute most, with a chemical potential, counted from the element at 0 K, of −1.75 eV for Ti, in equilibrium with elemental Al. The heat would be −0.40 eV on Ti1, 0.68 eV on Al4, 1.07 eV on Al1, 1.09 eV on Al3, 1.25 eV on Al2 and 1.25 eV on Al5, in the growth that favours each. So those differences needn't be site preferences. The W prefers the site of Ti2 to that of Al4 by 1.92 eV where the host is grown poorest in Ti, and the site of Ti2 to that of Al4 by 0.55 eV where it is poorest in Al. At saturation the heat on Ti2 is −0.10 eV, with chemical potentials, counted from the elements at 0 K, of −0.37 eV for W and −1.33 eV for Ti, in equilibrium with solid WAl₃ (structure by analogy). That heat depends on how stable solid WAl₃ really is, for which only a predicted structure was used. With little or no cost even then, it may dissolve far beyond the dilute limit, or form a compound that isn't listed.", "With the W on Ti2, relaxing moves the nearest atoms: 12 Al by 0.01 Å inwards. The W stays on the site, and as nearest neighbours has 12 Al at 2.71 to 2.87 Å. By the cell's stress and the host's bulk modulus, each atom of W would shrink the crystal by 4.6 Å³, or 30% of a mean atom's volume. The W has next to no moment.", "On Ti1 the W would change the volume by −3.7 Å³, and has 12 Al at 2.72 to 2.91 Å. On Al4 it would change the volume by +0.6 Å³, and has 4 Ti at 2.76 Å and 8 Al at 2.78 to 2.82 Å. On Al1 it would change the volume by +3.1 Å³, and has 8 Al at 2.69 to 2.79 Å and 4 Ti at 2.75 Å. On Al3 it would change the volume by −0.1 Å³, and has 4 Ti at 2.75 Å and 8 Al at 2.84 Å.", "No site between the atoms was calculated. Each cell was relaxed again after the W had been pushed 0.3 Å off its place, so that no symmetry could hold it. That gained no more than 0.02 eV. A lower form may still have been missed. Zero-point motion and the entropy of vibrations are left out."]}, "run_times": {"this_property": ["Choice of a supercell: 3 s on 16 vCPUs (AMD EPYC).", "r²SCAN single point, 17 runs: from 40 s (16 atoms, 700 k-points) to 5.2 min (80 atoms, 140 k-points) on 16 vCPUs (AMD EPYC), summing to 43 min.", "r²SCAN relaxation in a fixed cell, 21 runs (80 atoms, 18 k-points): from 32 s (4 steps) to 95 s (5 steps) on 16 vCPUs (AMD EPYC), summing to 24 min.", "Together these used 18 vCPU-hours.", "Its runs, timed or not, include those on the perfect crystal, but not any shared ones behind its elements' energies and its competing phases."]}}